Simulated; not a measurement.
{"step": "Rh(CH2CHCH2)(CH2CHCH)* → Rh(CH2CHCH2)* + CH2CHCH*", "face": "MnP-type RhSi(011)", "about": "Part of a network of reactions for the thermal atomic layer deposition of RhSi on itself. The slab was cut from the crystal at rev-vdW-DF2's lattice (a = 5.570, b = 3.107, c = 6.393 Å), and is 7.0 Å thick, with its lowest 50% of atoms held and Si outermost. In rev-vdW-DF2 it had the lowest surface energy of 38 endings of 9 low-index faces that aren't polar, each in its smallest cell, at chemical potentials midway between those of the film's equilibria with its two neighbouring solids. In rev-vdW-DF2's tests of this slab with Cl, CO and an adatom, a finer k-mesh than the energies' moved an energy of adsorption by up to 0.02 eV (1.2%), and more held layers by 0.05 eV (3.8%), where the percentages are of those energies' mean size. The film is taken to be this form of the crystal, though it may grow in another, or be amorphous.", "method": "Plane-wave PAW DFT in our DFT code. rev-vdW-DF2 made the structures and vibrations, from starts that learned potentials proposed, and r²SCAN+rVV10, optB88-vdW and RPBE are single points on those structures. optB88-vdW is close kin to rev-vdW-DF2, so their agreement shows little, and RPBE has no dispersion, so it binds large fragments too weakly. A star marks what is adsorbed. Each fragment is alone in its cell on a clean face, where a film that grows is crowded and rough. Energies are electronic, with no zero-point energy unless they say so. The slab is Rh48Si48, with its lowest 48 atoms held, in a cell of 1.58 nm² by 25 Å, with a dipole correction. Its k-mesh is 2×2 shifted for structures and 2×2 shifted for energies, which are extrapolated from a Gaussian smearing of 0.2 eV. Each energy had a search for lower electronic states. rev-vdW-DF2's also tested for a magnet, and the other methods have spin only where it found one. Wavenumbers are with the slab held still, so by the reduced mass the stretch of a bond to one of its atoms is too low, by up to about half where that atom is much the lighter. Reactants and products are each at their lowest found, and apart, from runs that aren't among those timed here. Atoms count as bonded within 1.22 times the sum of their covalent radii plus 0.1 Å, and hollows of different stacking aren't told apart.", "search": "The learned potential PET-MAD began 32 scans, and refined the lowest, which it also tried at 24 other places. Another learned potential climbed from 32 copies of the lowest tops. DFT tried 2 of the lowest paths, and a lower one may exist. Moves between sites and conformers are taken to be faster than the step. One calculator jumped between all these structures, which is the likely cause of any warning on its trajectory's energy.", "known_errors": ["Against 15 barriers of small molecules on Ru, Rh, Ir and NiAl, derived from measurements (three are those of functionals that match molecular beams, one of them RPBE), the mean absolute error was 0.41 eV (46% of the mean size) in rev-vdW-DF2, 0.50 (55%) in r²SCAN+rVV10, 0.35 (39%) in optB88-vdW and 0.16 (18%) in RPBE. On average rev-vdW-DF2 put the 7 from the gas 0.56 eV (77%) too low, the 5 splittings on the surface 0.29 eV (31%) too low and the 3 recombinations 0.28 eV (22%) too high. In rev-vdW-DF2, 29 differences between them of over 0.2 eV (0.87 on average) were 58% off, and 86% had the right sign. So rev-vdW-DF2 missed our pass mark (0.2 eV and 25%, with differences under 50% off and 85% right in sign). RPBE met it. Trends between faces are barely tested. No measured case had a halogen, a precursor or a large ligand, or was on Mo or a silicide.", "In all 26 whole reactions that were checked against tabulated enthalpies (of metal halides, carbonyls and RuO₄), all four methods put the way from the gaseous precursor to the film too far uphill, by a mean 1.6 to 1.9 eV a molecule (47% to 57% of the mean size). Their spread doesn't show this error, and how it's shared among the steps is unknown.", "A random 162 steps were searched again on PET-MAD alone, about three times as hard and from another seed. In rev-vdW-DF2 its top was over 0.1 eV lower (about 14% of a typical barrier) in 24, and that much higher in 11. Only 10 of the lower ones were converged saddles that lead to the products, and those were at most 0.5 eV lower.", "As a test of the program alone, VASP made r²SCAN+rVV10 single points on the same structures for 1099 steps of smaller fragments without spin. Its barriers differed from our DFT code's by a mean 0.004 eV (0.6% of their mean size), and by at most 0.03."], "outcome": "The top is a saddle that was converged on DFT's forces, with a negative curvature along its mode. DFT relaxations from its two sides gave the structures before and after it. Those could stop at 0.05 eV/Å, so either may be a shelf and no true minimum.", "top_above_the_reactants_eV": {"rev-vdW-DF2": 0.55, "r²SCAN+rVV10": 0.56, "optB88-vdW": 0.43, "RPBE": 0.19, "range": "0.37 eV, 86% of their mean size (0.13 eV without RPBE)"}, "reaction_energy_eV": {"rev-vdW-DF2": -0.26, "r²SCAN+rVV10": -0.31, "optB88-vdW": -0.27, "RPBE": -0.56, "range": "0.30 eV, 86% of their mean size (0.05 eV without RPBE)", "signs": "agree"}, "rates": {"about": "By transition-state theory, at kT/h over the highest in free energy of the top and the two sides, with no tunnelling, diffusion or count of equivalent paths. Where two fragments meet, a constant is per site, and is to be multiplied by both coverages. The adsorbate's atoms vibrate harmonically on a rigid slab, with imaginary modes and those under 50 cm⁻¹ raised to that, which understates the entropy of what is loosely bound.", "°C": [200, 300, 400], "forward": {"rev-vdW-DF2_zero_point_change_to_the_top_eV": -0.04, "rev-vdW-DF2_prefactor_over_the_top_at_300_°C_per_s": "1.3e+13", "log10_rate_constant_per_s": {"rev-vdW-DF2": [7.7, 8.7, 9.4], "r²SCAN+rVV10": [7.5, 8.6, 9.3], "optB88-vdW": [9.0, 9.8, 10.3], "RPBE": [11.5, 11.9, 12.1], "range": [4.0, 3.3, 2.8], "range_without_RPBE": [1.5, 1.2, 1.0]}}, "backward": {"rev-vdW-DF2_zero_point_change_to_the_top_eV": -0.04, "rev-vdW-DF2_prefactor_over_the_top_at_300_°C_per_s": "2.8e+12", "log10_rate_constant_per_s": {"rev-vdW-DF2": [4.3, 5.7, 6.8], "r²SCAN+rVV10": [3.5, 5.1, 6.2], "optB88-vdW": [5.5, 6.7, 7.6], "RPBE": [4.9, 6.2, 7.2], "range": [2.0, 1.6, 1.4], "range_without_RPBE": [2.0, 1.6, 1.4]}}}, "in_rev-vdW-DF2": {"apart": {"Rh(CH2CHCH2)(CH2CHCH)*": "Rh to 3 Rh and 2 Si; C to 1 Si; C to 1 Rh and 1 Si", "Rh(CH2CHCH2)*": "Rh to 4 Rh and 2 Si", "CH2CHCH*": "C to 1 Rh and 1 Si; C to 1 Si"}, "along_the_path": {"before": {"eV_against_the_top_on_the_structures_mesh": -0.51, "parting_Rh1–C10_Å": 2.15, "bonded": "Rh to 3 Rh and 3 Si; C to 1 Si (×3)"}, "top": {"eV_against_the_top_on_the_structures_mesh": 0.0, "parting_Rh1–C10_Å": 3.22, "bonded": "Rh to 4 Rh and 2 Si; C to 1 Si (×3)"}, "after": {"eV_against_the_top_on_the_structures_mesh": 0.0, "parting_Rh1–C10_Å": 3.55, "bonded": "Rh to 4 Rh and 2 Si; C to 1 Si (×3)"}}, "at_the_top": {"bonds_to_the_slab_Å": {"Rh1–Si(s)": [2.4, 2.42], "Rh1–Rh(s)": [2.71, 2.79, 2.86, 3.02], "C2–Si(s)": [1.95], "C10–Si(s)": [1.88], "C14–Si(s)": [1.92]}, "own_bonds_Å": {"Rh1–C5": 2.15, "C2–C5": 1.5, "Rh1–C7": 2.18, "C5–C7": 1.41, "C10–C12": 1.36, "C12–C14": 1.51}, "bader_charge_e": -2.12, "bader_charges_e": {"Rh1": -0.21, "C2": -0.57, "C5": -0.08, "C7": -0.11, "C10": -0.71, "C12": -0.03, "C14": -0.63}, "work_function_eV": {"clean": 4.84, "with_it": 4.4}, "d_band_centre_of_the_bonded_atoms_when_clean_eV": -2.07, "largest_move_of_a_slab_atom_Å": 0.47, "wavenumbers_cm-1": "30 81 85 95 122 144 149 194 202 295 349 376 423 425 498 534 565 665 665 697 719 851 866 887 893 949 971 1034 1106 1114 1138 1210 1216 1327 1348 1359 1389 1467 1513 2889 2915 2956 2963 2980 3008 3027 3029 3110", "structure_Å": "Rh1 0.00 0.00 0.95; C2 -2.04 1.60 2.36; H3 -2.95 1.15 2.79; H4 -2.02 2.67 2.59; C5 -0.80 0.86 2.76; H6 -0.94 -0.05 3.36; C7 0.52 1.34 2.59; H8 0.69 2.37 2.27; H9 1.34 0.88 3.14; C10 2.32 -1.92 2.08; H11 2.85 -1.25 2.76; C12 1.39 -2.73 2.66; H13 1.27 -2.60 3.75; C14 0.49 -3.82 2.13; H15 0.77 -4.76 2.65; H16 -0.55 -3.62 2.48; Si(s) -0.11 0.15 -1.46; Rh(s) 0.10 2.45 -0.80; Rh(s) 0.62 -2.04 -0.96; Rh(s) -2.07 -1.08 -0.59; Rh(s) 2.20 0.53 -0.55; Si(s) -1.95 1.29 0.44; Si(s) 2.70 -1.74 0.25; Si(s) 0.41 -4.20 0.26"}}, "doubts": ["Some of these results are doubtful; see the notes after them."], "notes_on_the_results": {"doubts": ["On a rigid slab the saddle has no imaginary mode, so its lowest one is left out of the rates."]}, "run_times": ["a search for a fragment's poses with the learned potential PET-MAD (112 atoms): 1,095 s on 16 vCPUs (Intel Xeon).", "a search for a step's saddles with the learned potential PET-MAD (112 atoms): 1,411 s on 16 vCPUs (AMD EPYC).", "rev-vdW-DF2 search for a saddle and its ends in our DFT code, with the learned potential PET-MAD choosing the steps, 2 runs (112 atoms): 756 to 1,888 s each on 16 vCPUs (AMD EPYC, Intel Xeon).", "rev-vdW-DF2 relaxation of a slab in our DFT code (96 atoms): 34 s on 16 vCPUs (AMD EPYC).", "rev-vdW-DF2 single point on a slab in our DFT code, with a search for lower electronic states, 3 runs (96 to 112 atoms): 30 to 284 s each on 16 vCPUs (AMD EPYC).", "r²SCAN+rVV10 single point on a slab in our DFT code, with a search for lower electronic states, 2 runs (96 to 112 atoms): 138 to 203 s each on 16 vCPUs (AMD EPYC).", "optB88-vdW single point on a slab in our DFT code, with a search for lower electronic states, 2 runs (96 to 112 atoms): 26 to 39 s each on 16 vCPUs (AMD EPYC).", "RPBE single point on a slab in our DFT code, with a search for lower electronic states, 2 runs (96 to 112 atoms): 19 to 28 s each on 16 vCPUs (AMD EPYC).", "searches for saddles and their ends with a learned potential, and not DFT (112 atoms): 45 s on one shared H100.", "rev-vdW-DF2 force constants of an adsorbate by finite differences in our DFT code, 3 runs (112 atoms): 950 to 1,127 s each on 16 vCPUs (Intel Xeon)."]}